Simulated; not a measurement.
{"title": "A matched pair for the selective deposition of Ru: Ru(EtCp)₂, with aniline as the inhibitor, on Ru(0001) and on ZnO", "precursor": "Ru(EtCp)₂ [bis(ethylcyclopentadienyl)ruthenium]", "inhibitor": "aniline", "co-reactant": "H₂ [hydrogen]", "series": ["Selective deposition: Ru(EtCp)₂ [bis(ethylcyclopentadienyl)ruthenium], after aniline, on two surfaces. The first is bare Ru(0001), and the second is each member in turn"], "method": "Plane-wave PAW DFT, on periodic slabs. Learned potentials quenched any glass and proposed the poses and paths, and r²SCAN+rVV10 refined the lowest, so it gives the structures, bond lengths and charges. The other functionals' energies are single points on those structures, with hybrids only where the slab has a gap. A lower pose or path may exist, and only a few sorts of first reaction were searched. On a layer those were up to three sorts at what is left of the surface, and one attack on the inhibitor.", "known_errors": "Such calculations failed our test of whether they predict a measured selectivity. A kinetic rule, which we fixed beforehand, turned their energies into a call of growth on one surface, on the other, or with no selectivity. It was right for 22 of 50 published cases (44%), where always saying “no selectivity” is right for 25. Of the 25 selective cases it got 6 and had 3 backwards, and it called 9 of the other 25 selective. Where all the functionals agreed it was right for 19 of 38. On 24 further cases it got 11, as does that same guess. This tests the slabs, the energies and that rule together, and says nothing of any one energy's accuracy. The simpler comparisons of rates that are given here weren't tested themselves, and neither they nor the methods' agreement should be read as a forecast of whether or where a film grows. Each surface is one small, ideal patch, which is taken to stay as it is. A rate is that of the most reactive site that was found, however scarce, so a face with few such sites can seem as reactive as one with many. Steps, grain boundaries, dirt, later reactions, the precursor's decomposition in the gas and the growth of nuclei are left out, so a ratio of first steps' rates isn't a film's selectivity. This method's transition states missed our check against measurements: r²SCAN+rVV10 put 18 of 19, mostly of small molecules on silicon and metals, lower against the gas than experiments do, and was off by 0.38 eV on average (76% of their mean size, or 3.7 decades in a rate at 250 °C), and rev-vdW-DF2 by 0.30 eV (59%). A second check judged r²SCAN+rVV10's mean errors by pass marks that we fixed beforehand. Its measurements are mostly of small molecules, and its desorptions mostly of weakly bound ones, near 200 K. The 55 free-energy barriers to desorption from metals were 22% off, mostly too high, which passes, but is no better than guessing one value for all (rev-vdW-DF2 was 30% off, mostly too low, and misses). Without Au and Ag r²SCAN+rVV10's error is 32%, which would miss. The 31 on bare oxides and graphite were 18% off, which passes (rev-vdW-DF2 was 29% off, and misses). The 20 prefactors of desorption were 1.5 decades off, mostly too high, which only just passes, but is no better than guessing one value for all. The 16 free-energy barriers to a first reaction on metals were 26% off, mostly too low, which misses (rev-vdW-DF2 was 26% off, mostly too low, and misses). The 14 free-energy barriers to a layer's decomposition on metals were 51% off, mostly too high, which misses, and is no better than guessing one value for all (rev-vdW-DF2 was 50% off, and misses). The worst was four times too high, in a perfect layer that left its fragments no free site, and 3 more layers gave no value. The 10 chances that a precursor reacts at a collision were 4.2 decades off, too high in 8, which misses, and is no better than guessing one value for all (rev-vdW-DF2 was 4.0 decades off, too high in 8, and misses). About half of those references are our estimates from the dose that saturates a face, whereas the calculation is for its best site. The 12 chances that H₂ or CH₄ reacts at a collision with a metal were 1.6 decades off, too high in 12, which passes (rev-vdW-DF2 was 1.0 decades off, too high in 10, and passes). The 43 full layers' densities were 27% off, which misses. On metals the outcome was right for 42 of 43 molecules that react on heating, and 18 of 27 that leave whole, which misses. Another 5 of its slowest cases hadn't ended. No rate was checked for a precursor of Mo, Ru or Hf, on a native oxide, or for any precursor on a layer.", "definitions": "Energies are electronic ones, in eV, with no zero-point term. A binding energy, a top and a reaction energy count from the surface and the molecule apart, and are negative where they lie lower. A reaction's top is its highest saddle, or what stands in for one, and its products may lie higher still. Its barrier is that top above the whole molecule's bound state, as it's given. No barrier was searched between that state and the gas or a path's start, so the desorption barrier is taken as the binding's size. A reaction's values are those of the site where its path was followed, and its product may lie lower at another. A table of the fastest reaction's rates takes each method's own fastest at each temperature. But on a layer each reaction's way in from the gas was followed too, and gives the top where it's the harder step. A layer's loss counts from the intact layer, with any co-reactant apart. It's that of one of the better-held molecules, so a weaker one may go sooner, and the last ones later. A method that has no value for it is given r²SCAN+rVV10's in the fates. Those and the uptakes are a freshly dosed layer's, before any co-reactant. A star marks what is bound to the surface, and ·H a molecule or ligand that has taken up a hydrogen.", "rates": {"about": "Rates are by transition-state theory, from each named method's energies on r²SCAN+rVV10's structures, with a value for each temperature. The spread is the range of the methods' logarithms. rev-vdW-DF2 and optB88-vdW are close kin, so their agreement shows little. Gases are ideal, with their translation, rigid rotation, symmetry number and spin. Calculated vibrations are r²SCAN+rVV10's harmonic ones, of the whole molecule and of the surface's light atoms that it engages. A small imaginary one counts as real, and any under 50 cm⁻¹ is raised to that. Estimated vibrations come from a rule of ours, which turns a gas's rigid motions into soft vibrations and is fitted to calculated ones, so their prefactors are only typical ones. On 919 calculated states, most of them outside that fit, it misses the free energy's thermal part by 12% on average (about 13-fold in a rate at 280 °C), and by far more with bulky ligands, so it's shifted to match a like calculated state where there is one. For a bulky precursor that is bonded or reacting on an insulator's layer, that shift instead comes from fits of ours to how tightly its structure is held, made on about 4,000 calculated states. With each face left out in turn, they miss those states' thermal part by 5% on average (about threefold in a rate at 250 °C). They're less sure in the most crowded states, and at a top that is no saddle. On a conductor's layer the same fits are used, and are less sure, since they were made on insulators. They're corrected there by half of their mean miss on the clean face, for that precursor or else for others. Every site is taken to cover 0.2 nm², to match the calculated one, to ignore its neighbours and to trap each molecule that strikes it while it's empty. Desorption follows from that by detailed balance. “At once” marks a constant over kT/h, about 10¹³ s⁻¹, where this theory fails and no spread is given. A reaction's rate is how fast an unreacted site is converted for good, if that were its only reaction. A product can fall back until its by-product leaves, or until a further step uses it up, which is assumed to take a second. Only the time that a site spends unreacted is counted, so a rate can exceed that step's. A layer's group that leaves as a molecule counts as lost only once it's in the gas. An H atom that splits off an arriving molecule on a metal is assumed not to return. The rate includes the wait for a molecule, so it can't exceed the collisions, and methods that all reach that limit may still differ on the barrier. Tunnelling, other conformers and a weakly bound molecule's free gliding are left out, so the spread isn't the whole error. These are single steps on an ideal face, and not rates of growth.", "celsius": [150, 250, 350], "pressures_Pa": {"precursor": 10, "inhibitor": 100, "co-reactant": 100}}, "surfaces": {"Ru(0001)": {"is": "bare Ru(0001)", "work_function_eV": {"r²SCAN+rVV10": 5.15}}, "ZnO": {"is": "hydroxylated wurtzite ZnO(0001), with 5.6 bridging OH per nm²", "note": "The slab is undoped, so the field of the crystal's spontaneous polarisation isn't screened by carriers.", "slab's_band_edges_from_the_vacuum_eV": {"r²SCAN+rVV10": {"highest_filled": -4.23, "lowest_empty": -2.67}, "HSE06-D3(BJ)": {"highest_filled": -4.99, "lowest_empty": -2.13}}}}, "precursor_on_the_clean_surfaces": {"Ru(0001)": {"cell": "1.01 nm², 64 atoms before the gas, 3×3 k-points and 510 eV", "doubts": ["Some of these results are doubtful; see the notes after them."], "whole_molecule": {"held_by": "3 bonds between its Ru and the face's Ru and 5 bonds between its C and the face's Ru", "shortest_distances_Å": {"its Ru to the face's Ru": 2.56, "its C to the face's Ru": 2.14}, "its_most_stretched_bond": "Ru–C, by 114%", "bader_charge_of_the_bound_molecule_e": -0.38, "binding_energy_eV": {"r²SCAN+rVV10": -3.15, "rev-vdW-DF2": -2.7, "optB88-vdW": -2.62, "spread": "0.53 eV (17%)"}, "vibrations": "calculated", "desorption": {"log10_prefactor_per_second_at_250_C": 18.1, "log10_rate_constant_per_second": {"r²SCAN+rVV10": [-20.3, -13.0, -8.0], "rev-vdW-DF2": [-15.0, -8.6, -4.3], "optB88-vdW": [-14.0, -7.9, -3.7], "spread": [6.3, 5.1, 4.3]}}}, "fastest_reaction_by_r²SCAN+rVV10_at_250_C": {"equation": "Ru(EtCp)₂ → C₁₄H₁₇Ru* + H*, by C–H scission", "doubts": ["Its top is the highest structure on the lowest way through all that DFT's search calculated, and may be no true saddle.", "Some of these results are doubtful; see the notes after them."], "sort": "scission of one of its C–H bonds", "lengths_at_its_top_Å": {"C–H, parting": 1.44}, "bader_charge_of_the_gas's_atoms_at_its_end_e": -0.59, "reaction_energy_eV": {"r²SCAN+rVV10": -3.94, "rev-vdW-DF2": -3.44, "optB88-vdW": -3.31, "spread": "0.63 eV (16%)"}, "vibrations": "calculated", "log10_prefactor_per_second_at_250_C": 13.0, "notes_on_the_results": {"doubts": ["An approximate top stands in for its transition state, so its rate is rough.", "On its path the molecule comes near its periodic image, so the values include that contact."]}}, "other_reactions": [{"equation": "Ru(EtCp)₂ → Ru(EtCp)* + EtCp*", "no_result": "DFT followed it, but its top, its product or its rate was unsound, so its values are left out. As calculated it wasn't clearly faster than those that are given, though it might be."}], "notes_on_the_results": {"doubts": ["The bound molecule comes within 2.3 Å of its periodic image, so its energy includes that contact.", "The bound molecule has a bond far longer than in the gas (Ru–C, by 114%), so it's only loosely called whole. Its binding, and the barriers that count from it, are those of a molecule that has already opened or partly come apart."]}}, "ZnO": {"whole_molecule": {"held_by": "no bond or hydrogen bond, going by distances", "shortest_distances_Å": {"its H to the face's Zn": 2.54}, "bader_charge_of_the_bound_molecule_e": -0.03, "binding_energy_eV": {"r²SCAN+rVV10": -1.16, "rev-vdW-DF2": -0.85, "optB88-vdW": -1.2, "HSE06-D3(BJ)": -1.17, "ωB97M-V": -1.19, "spread": "0.35 eV (30%)"}, "vibrations": "calculated", "desorption": {"log10_prefactor_per_second_at_250_C": 17.7, "log10_rate_constant_per_second": {"r²SCAN+rVV10": [5.0, 7.5, 9.1], "rev-vdW-DF2": [8.7, 10.4, 11.6], "optB88-vdW": [4.6, 7.1, 8.8], "HSE06-D3(BJ)": [5.0, 7.4, 9.0], "ωB97M-V": [4.6, 7.2, 8.8], "spread": [4.1, 3.3, 2.8]}}}, "fastest_reaction_by_r²SCAN+rVV10_at_250_C": {"equation": "Ru(EtCp)₂ → Ru(EtCp)* + EtCp*", "doubts": ["Some of these results are doubtful; see the notes after them."], "sort": "scission of its Ru–EtCp bond", "lengths_at_its_top_Å": {"Ru–C, parting": 3.19, "Ru–O, forming": 2.13, "C–Zn, forming": 3.19}, "bader_charge_of_the_gas's_atoms_at_its_end_e": 0.07, "reaction_energy_eV": {"r²SCAN+rVV10": -0.74, "rev-vdW-DF2": -0.47, "optB88-vdW": -0.87, "HSE06-D3(BJ)": -0.83, "spread": "0.40 eV (54%)"}, "vibrations": "calculated", "log10_prefactor_per_second_at_250_C": 13.0, "notes_on_the_results": {"doubts": ["By r²SCAN+rVV10 at 250 °C its product mostly falls back, so its rate rests on the assumed further step, and would be higher if that is quicker.", "One of its bonds parts where no saddle was located, so its saddle is that of another stage.", "On its path the molecule comes near its periodic image, so the values include that contact."]}}, "other_reactions": [{"equation": "O–H* + Ru(EtCp)₂ → O–Ru(EtCp)* + EtCpH", "doubts": ["Some of these results are doubtful; see the notes after them."], "r²SCAN+rVV10": {"reaction_energy_with_the_by_product_in_the_gas_eV": 1.4}, "notes_on_the_results": {"doubts": ["A stretch of its way has no located saddle, and a higher one may lie there."]}}]}}, "inhibitor_on_the_clean_surfaces": {"Ru(0001)": {"cell": "1.01 nm², 64 atoms before the gas, 3×3 k-points and 510 eV", "whole_molecule": {"held_by": "3 bonds between its C and the face's Ru and 1 bond between its N and the face's Ru", "shortest_distances_Å": {"its C to the face's Ru": 2.15, "its N to the face's Ru": 2.21}, "its_most_stretched_bond": "C–C, by 4%", "bader_charge_of_the_bound_molecule_e": -0.29, "binding_energy_eV": {"r²SCAN+rVV10": -3.48, "rev-vdW-DF2": -3.03, "optB88-vdW": -2.75, "spread": "0.73 eV (21%)"}, "vibrations": "calculated", "desorption": {"log10_prefactor_per_second_at_250_C": 19.0, "log10_rate_constant_per_second": {"r²SCAN+rVV10": [-22.2, -14.3, -8.9], "rev-vdW-DF2": [-16.8, -10.0, -5.3], "optB88-vdW": [-13.5, -7.2, -3.0], "spread": [8.7, 7.1, 5.9]}}}, "fastest_reaction_by_r²SCAN+rVV10_at_250_C": {"equation": "aniline → NHPh* + H*, by N–H scission", "doubts": ["Some of these results are doubtful; see the notes after them."], "sort": "scission of its N–H bond", "lengths_at_its_top_Å": {"N–H, parting": 1.45}, "bader_charge_of_the_gas's_atoms_at_its_end_e": -1.01, "reaction_energy_eV": {"r²SCAN+rVV10": -3.47, "rev-vdW-DF2": -3.03, "optB88-vdW": -2.73, "spread": "0.74 eV (21%)"}, "vibrations": "calculated and estimated", "log10_prefactor_per_second_at_250_C": 13.3, "notes_on_the_results": {"doubts": ["By r²SCAN+rVV10 at 250 °C its H could return within a second, so its rate holds only if that H is carried off.", "Its reaction energy is that of a lower form of the product, to which no way was calculated."]}}, "other_reactions": [{"equation": "aniline → C₆H₆N* + H*, by C–H scission", "r²SCAN+rVV10": {"reaction_energy_eV": -3.14}}]}, "ZnO": {"doubts": ["Some of these results are doubtful; see the notes after them."], "whole_molecule": {"held_by": "1 bond between its N and the face's Zn and 2 hydrogen bonds between its H and the face's O", "shortest_distances_Å": {"its N to the face's Zn": 2.18, "its H to the face's O": 1.92}, "bader_charge_of_the_bound_molecule_e": 0.06, "binding_energy_eV": {"r²SCAN+rVV10": -1.69, "rev-vdW-DF2": -1.34, "optB88-vdW": -1.56, "HSE06-D3(BJ)": -1.7, "ωB97M-V": -1.66, "spread": "0.36 eV (21%)"}, "vibrations": "calculated", "desorption": {"log10_prefactor_per_second_at_250_C": 18.4, "log10_rate_constant_per_second": {"r²SCAN+rVV10": [-0.5, 3.2, 5.6], "rev-vdW-DF2": [3.7, 6.5, 8.4], "optB88-vdW": [1.0, 4.4, 6.6], "HSE06-D3(BJ)": [-0.6, 3.0, 5.5], "ωB97M-V": [-0.2, 3.4, 5.8], "spread": [4.3, 3.5, 2.9]}}}, "fastest_reaction_by_r²SCAN+rVV10_at_250_C": {"equation": "OH* + aniline → NHPh* + H₂O", "sort": "condensation of its N–H with the face's O–H group", "reaction_energy_with_the_by_product_in_the_gas_eV": {"r²SCAN+rVV10": -0.31, "rev-vdW-DF2": -0.08, "optB88-vdW": -0.21, "HSE06-D3(BJ)": -0.42, "ωB97M-V": -0.29, "spread": "0.34 eV (110%)"}, "desorption_barrier_of_the_by_product_eV": {"r²SCAN+rVV10": 1.03, "rev-vdW-DF2": 0.91, "optB88-vdW": 0.96, "HSE06-D3(BJ)": 0.95, "ωB97M-V": 0.94, "spread": "0.12 eV (12%)"}, "vibrations": "calculated", "notes_on_the_results": {"doubts": ["Its energy rises all the way to its products, with no transition state."]}}, "other_reactions": [{"equation": "aniline → NHPh* + H*, by N–H scission", "r²SCAN+rVV10": {"reaction_energy_eV": -1.34}, "notes_on_the_results": {"doubts": ["At 250 °C its product mostly falls back."]}}], "notes_on_the_results": {"doubts": ["The face has rearranged under the bound molecule, in that 4 of its Zn–O bonds parted. The binding includes that, and no barrier to it was searched for."]}}}, "inhibitor_layers": {"Ru(0001)": {"form": "a layer of C₆H₆N from aniline, held by N–Ru and C–Ru bonds (aniline → C₆H₆N* + ½ H₂)", "molecules_in_the_cell": 3, "molecules_per_nm2": 1.9, "height_Å": 2.6, "bonds_to_the_face": {"N–Ru": {"for_each_molecule": 1.0, "mean_Å": 2.14}, "C–Ru": {"for_each_molecule": 4.7, "mean_Å": 2.28}}, "share_of_the_face_hidden_from_above": 0.74, "widest_opening_from_above_Å": 3.6, "widest_opening_with_one_missing_Å": 6.8, "loss_by_H₂": {"equation": "C₆H₆N* + H₂ → aniline + H*", "doubts": ["Some of these results are doubtful; see the notes after them."], "note": "In r²SCAN+rVV10 its top is crossed far faster than this, and the rate is set by the escape of what leaves.", "reaction_energy_with_the_by_product_adsorbed_eV": {"rev-vdW-DF2": -0.86, "optB88-vdW": -0.77}, "reaction_energy_with_the_by_product_in_the_gas_eV": {"r²SCAN+rVV10": 1.84, "rev-vdW-DF2": 1.58, "optB88-vdW": 1.45, "spread": "0.39 eV (21%)"}, "vibrations": "calculated", "log10_rate_per_molecule_per_second": {"r²SCAN+rVV10": [-14.5, -9.3, -6.3], "rev-vdW-DF2": [-10.7, -6.8, -4.2], "optB88-vdW": [-9.2, -5.6, -3.2], "spread": [5.3, 3.7, 3.1]}, "notes_on_the_results": {"doubts": ["The layer is crowded, in that its weakest molecule gains 0.5 eV less than a lone one in r²SCAN+rVV10. Any one molecule's loss can relieve that, so a fast loss may only thin the layer."]}}}, "ZnO": {"form": "a layer of C₆H₆N from aniline, held by N–Zn bonds, in place of some of the face's OH (aniline + OH* → C₆H₆N* + H₂O)", "molecules_in_the_cell": 7, "molecules_per_nm2": 4.9, "height_Å": 5.0, "bonds_to_the_face": {"N–Zn": {"for_each_molecule": 1.7, "mean_Å": 2.07}}, "share_of_the_face_hidden_from_above": 0.99, "widest_opening_from_above_Å": 0.8, "widest_opening_with_one_missing_Å": 2.6, "face's_protons_left_in_the_cell": {"O–H": 1}, "loss_by_heat": {"equation": "C₆H₆N* + H* → aniline", "doubts": ["The step C₆H₆N* + H* → aniline uses up a cell's 1 remaining acidic H, so by itself it can take at most 1 of its 7 molecules, and only thins the layer.", "Some of these results are doubtful; see the notes after them."], "reaction_energy_with_the_by_product_in_the_gas_eV": {"r²SCAN+rVV10": 1.51, "rev-vdW-DF2": 1.18, "optB88-vdW": 1.45, "HSE06-D3(BJ)": 1.57, "spread": "0.39 eV (26%)"}, "vibrations": "calculated", "log10_rate_per_molecule_per_second": {"r²SCAN+rVV10": [-0.7, 2.0, 3.8], "rev-vdW-DF2": [1.7, 4.0, 5.5], "optB88-vdW": [1.3, 3.6, 5.2], "HSE06-D3(BJ)": [-0.8, 1.9, 3.8], "spread": [2.5, 2.1, 1.7]}, "notes_on_the_results": {"doubts": ["A stretch of its way has no located saddle, and a higher one may lie there.", "The layer is crowded, in that its weakest molecule gains 0.6 eV less than a lone one in r²SCAN+rVV10. Any one molecule's loss can relieve that, so a fast loss may only thin the layer."]}}, "notes_on_the_results": {"doubts": ["At 200 °C, with the inhibitor at 100 Pa and what it gives off at 0.1 Pa, this layer's free energy is up to 0.9 eV a cell above that of a layer of 4 molecules, by r²SCAN+rVV10 and a lone molecule's thermal terms. So it would fill only with more of the inhibitor, or less of that gas."]}}}, "precursor_on_a_full_layer": {"Ru(0001)": {"cell": "1.57 nm², with 139 atoms in the slab and its layer, 2×2 k-points and a cutoff of 510 eV", "not_searched": ["No further reaction was searched, since in the learned potential the precursor reacts freely with the face itself."], "whole_molecule": {"held_by": "no bond or hydrogen bond, going by distances", "shortest_distances_Å": {"its H to the face's Ru": 2.76}, "height_of_its_Ru_above_the_undisturbed_layer's_highest_heavy_atom_Å": 3.2, "bader_charge_of_the_bound_molecule_e": -0.05, "binding_energy_eV": {"r²SCAN+rVV10": -1.04, "rev-vdW-DF2": -0.87, "optB88-vdW": -1.16, "spread": "0.29 eV (28%)"}, "vibrations": "estimated", "desorption": {"log10_prefactor_per_second_at_250_C": 18.2, "log10_rate_constant_per_second": {"r²SCAN+rVV10": [7.2, 9.3, 10.8], "rev-vdW-DF2": [9.2, 11.0, 12.1], "optB88-vdW": [5.8, 8.2, 9.8], "spread": [3.4, 2.8, 2.3]}}}, "fastest_reaction_by_r²SCAN+rVV10_at_250_C": {"equation": "Ru(EtCp)₂ → C₁₄H₁₇Ru* + H*, by C–H scission", "doubts": ["Some of these results are doubtful; see the notes after them."], "sort": "scission of one of its C–H bonds", "lengths_at_its_top_Å": {"C–H, parting": 1.45}, "reaction_energy_eV": {"r²SCAN+rVV10": -1.58, "rev-vdW-DF2": -1.19, "optB88-vdW": -1.29, "spread": "0.39 eV (25%)"}, "vibrations": "estimated", "log10_prefactor_per_second_at_250_C": 12.8, "notes_on_the_results": {"doubts": ["By r²SCAN+rVV10 at 250 °C its H could return within a second, so its rate holds only if that H is carried off."]}}}, "ZnO": {"note": "These take the layer as given, though r²SCAN+rVV10 doesn't show it to stay at 250 or 350 °C.", "cell": "1.44 nm², with 229 atoms in the slab and its layer, 1×1 k-points and a cutoff of 540 eV", "whole_molecule": {"held_by": "no bond or hydrogen bond, going by distances", "shortest_distances_Å": {"its C to an inhibitor's H": 2.59}, "height_of_its_Ru_above_the_undisturbed_layer's_highest_heavy_atom_Å": 2.8, "bader_charge_of_the_bound_molecule_e": 0.0, "binding_energy_eV": {"r²SCAN+rVV10": -0.78, "rev-vdW-DF2": -0.68, "optB88-vdW": -0.98, "HSE06-D3(BJ)": -0.81, "spread": "0.30 eV (38%)"}, "vibrations": "estimated", "desorption": {"log10_prefactor_per_second_at_250_C": 18.2, "log10_rate_constant_per_second": {"r²SCAN+rVV10": [10.3, 11.8, 12.8], "rev-vdW-DF2": [11.4, 12.8, "at once"], "optB88-vdW": [7.9, 9.9, 11.2], "HSE06-D3(BJ)": [9.9, 11.6, 12.6], "spread": [3.5, 2.9, null]}}}}}, "precursor_on_a_layer_with_one_molecule_missing": {"Ru(0001)": {"cell": "1.57 nm², with 126 atoms in the slab and its layer, 2×2 k-points and a cutoff of 510 eV", "not_searched": ["No further reaction was searched, since in the learned potential the precursor reacts freely with the face itself."], "whole_molecule": {"held_by": "bonding of its Ru to the face's Ru and bonding of its C to the face's Ru", "shortest_distances_Å": {"its C to the face's Ru": 2.17, "its Ru to the face's Ru": 2.52}, "height_of_its_Ru_above_the_undisturbed_layer's_highest_heavy_atom_Å": 0.0, "bader_charge_of_the_bound_molecule_e": -0.59, "binding_energy_eV": {"r²SCAN+rVV10": -1.99, "rev-vdW-DF2": -1.62, "optB88-vdW": -1.64, "spread": "0.37 eV (19%)"}, "vibrations": "estimated", "desorption": {"log10_prefactor_per_second_at_250_C": 19.0, "log10_rate_constant_per_second": {"r²SCAN+rVV10": [-4.4, 0.1, 3.1], "rev-vdW-DF2": [0.0, 3.7, 6.1], "optB88-vdW": [-0.2, 3.5, 6.0], "spread": [4.4, 3.6, 3.0]}}}, "fastest_reaction_by_r²SCAN+rVV10_at_250_C": {"equation": "Ru(EtCp)₂ → C₁₄H₁₇Ru* + H*, by C–H scission", "sort": "scission of one of its C–H bonds", "lengths_at_its_top_Å": {"C–H, parting": 1.45}, "reaction_energy_eV": {"r²SCAN+rVV10": -2.4, "rev-vdW-DF2": -1.94, "optB88-vdW": -1.83, "spread": "0.57 eV (24%)"}, "vibrations": "estimated", "log10_prefactor_per_second_at_250_C": 12.6}}, "ZnO": {"note": "These take the layer as given, though r²SCAN+rVV10 doesn't show it to stay at 250 or 350 °C.", "cell": "1.44 nm², with 218 atoms in the slab and its layer, 1×1 k-points and a cutoff of 540 eV", "whole_molecule": {"held_by": "no bond or hydrogen bond, going by distances", "shortest_distances_Å": {"its H to an inhibitor's C": 2.55}, "height_of_its_Ru_above_the_undisturbed_layer's_highest_heavy_atom_Å": 2.0, "bader_charge_of_the_bound_molecule_e": -0.01, "binding_energy_eV": {"r²SCAN+rVV10": -0.73, "rev-vdW-DF2": -0.59, "optB88-vdW": -0.89, "HSE06-D3(BJ)": -0.76, "spread": "0.30 eV (41%)"}, "vibrations": "estimated", "desorption": {"log10_prefactor_per_second_at_250_C": 18.2, "log10_rate_constant_per_second": {"r²SCAN+rVV10": [10.9, 12.3, "at once"], "rev-vdW-DF2": [12.5, "at once", "at once"], "optB88-vdW": [8.9, 10.7, 11.9], "HSE06-D3(BJ)": [10.5, 12.0, 13.0], "spread": [3.6, null, null]}}}}}, "comparison": {"about": "These are calculated steps on ideal slabs, and no forecast of whether or where a film grows, even where the methods agree. A rule that we built on such steps called 22 of 50 published cases of selective deposition rightly (44%), where always saying “no selectivity” gets 25. What follows comes from the same states as the rates above. The precursor's uptake is how often an empty site gains it for at least a second. Where the bound molecule stays that long, every collision is assumed to count, less any that a calculated saddle before that state turns back. Otherwise it's the collisions times the chance of its likeliest reaction that leaves its central atom there. It has a range where a product can fall back or carry that atom off, or where the whole molecule, if it ignored its neighbours, would fill most sites but leaves within a second, as the further step that uses that state up takes a second or no time. Where r²SCAN+rVV10 has a by-product leave within that second, its calculated exit is the further step, and gives no range. By our own criterion the inhibitor stays where a lone molecule takes the layer's form within 100 s at 100 Pa, and then can't return to the gas within a second. A form that loses an H to a metal, or an acidic one to a bare metallic nitride's N or a metal's adsorbed O (whose hop to the metal is assumed), stays instead unless it's over 0.2 eV uphill in free energy, with that H adsorbed or gone as H₂ at 0.1 Pa, and always where we lack the H's energy. The layer is then taken to be complete, unless heat removes one of its molecules, or takes one over the top of a scission on a metal (other than a β hydrogen's), within a second, which may only thin it, and the precursor then has no rate. Nor has it where a form that wouldn't last crosses such a top, or loses one of two fragments other than H, sooner than it returns to the gas. Otherwise, where no form stays the surface is taken to be clean, though a few molecules may still break there, and where only another form does, whose layer wasn't calculated, the precursor has no rate. A layer is full by our own cut-off on what a further molecule gains, and a missing molecule's site is as it was before the inhibitor came. Further bonds, cross-links and reactions of a molecule's leftover ligands are left out, and only a few sorts of loss were searched. A form that has given off a by-product is assumed not to return, though on a hydroxylated oxide it might, by taking a neighbouring OH's proton.", "the_inhibitor's_fate": {"Ru(0001)": {"note": "These leave out its decomposition, which has no calculated rate.", "r²SCAN+rVV10": ["stays unless it decomposes", "stays unless it decomposes", "stays unless it decomposes"], "rev-vdW-DF2": ["stays unless it decomposes", "stays unless it decomposes", "stays unless it decomposes"], "optB88-vdW": ["stays unless it decomposes", "stays unless it decomposes", "stays unless it decomposes"]}, "ZnO": {"r²SCAN+rVV10": ["stays but may not fill its layer", "is thinned by heat", "is thinned by heat"], "rev-vdW-DF2": ["is thinned by heat", "is thinned by heat", "is thinned by heat"], "optB88-vdW": ["is thinned by heat", "is thinned by heat", "is thinned by heat"], "HSE06-D3(BJ)": ["stays but may not fill its layer", "is thinned by heat", "is thinned by heat"], "ωB97M-V": ["stays but may not fill its layer", "is thinned by heat", "is thinned by heat"]}}, "log10_of_the_precursor's_uptake_on_Ru(0001)_over_that_on_ZnO": {"without the inhibitor": {"r²SCAN+rVV10": [10.4, "9.2 to 11.3", "8.5 to 11.3"], "rev-vdW-DF2": [14.5, "12.6 to 13.9", "11.3 to 13.1"], "optB88-vdW": [9.2, "8.4 to 10.0", "7.7 to 9.7"], "spread": [5.3, 4.2, 3.6]}}, "at_250_C": {"the inhibitor": "By r²SCAN+rVV10, on Ru(0001) the inhibitor stays unless it decomposes, and on ZnO it is thinned by heat. On Ru(0001) one more molecule would still lower the free energy, by about 0.2 eV, so a real layer may be denser, and may block better. On Ru(0001) no rate is given for the layer's loss by heat. On ZnO heat removes a better-held molecule of the layer in very roughly 10^-2 s (C₆H₆N* + H* → aniline, +1.5 eV), but that uses up the acidic H, and so only thins it. What that leaves can differ from the calculated gap. The film's own surface is like Ru(0001), so in this model further doses of the inhibitor would fare on the film as they do there.", "without the inhibitor": "By r²SCAN+rVV10, on Ru(0001) the precursor binds by 3.2 eV and stays, and is assumed to be taken up at every collision, which is an upper limit, as any barrier on its way in is left out. On Ru(0001) its bound state already has a bond far longer than in the gas, and so is partly reacted. On ZnO the precursor is taken up by reacting (Ru(EtCp)₂ → Ru(EtCp)* + EtCp*), at about 10^-7 s⁻¹, or at about 10^-5 s⁻¹ if that product, which can fall back, is used up at once. On ZnO part of that reaction's way has no calculated top, so the rate may be too high. Its calculated uptake is at least tenfold faster on Ru(0001) by all 3 methods."}}}